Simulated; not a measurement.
{"formula": "Cr3Co2N", "space_group": "P4_132", "property": "magnetic ground state among collinear orders", "method": {"name": "r²SCAN", "program": "dft", "known_error": "On metals of V to Ni other than oxides and halides in our tests, it told rightly whether a magnet has a net moment or is an antiferromagnet in 82 of 96, made strong magnets' net moments 14% too large on average, and gave moments to 13 of 22 that have no magnetic order. Its competing phases and elements may have used any of our builds. Put on one zero, their energies agreed within 0.13 meV per atom in nine of ten, but about one magnetic run in fifty ended in another state."}, "notes": ["The moments are spins alone, and a site's is that within a sphere whose radius is about 0.4 of its atom's shortest bond.", "The polarisation is averaged over about 0.1 eV.", "Moments that are too large can reverse the polarisation's sign, as they do in iron.", "In our tests r²SCAN made most magnetic metals' net moments too large, a few by over half. A weak moment can be several times too large, and even a large one may not be real.", "r²SCAN puts the magnetic metals Cr, Fe and Co too low in energy beside many of their compounds, so this crystal's energy above the hull may be too high."], "caution": "Some of these results are doubtful; see the notes after them.", "structure": {"cell": {"a": 6.387}, "sites": [["Cr", "12d", 0.125, 0.2109, 0.4609], ["Co", "8c", 0.0747, 0.0747, 0.0747], ["N", "4a", 0.375, 0.375, 0.375]], "relaxed_in": "r²SCAN", "starting_structure": "a calculated one from the Alexandria database"}, "values": {"magnetic_order": "ferrimagnetic", "kind_of_order_is_decided_in_this_method": true, "net_moment_μB_per_formula_unit": 5.13, "magnetisation_T": 0.92, "site_moments_μB": {"Cr": [1.9, -2.17], "Co": 1.77, "N": -0.05}, "spin_polarisation_at_fermi_level_percent": 21, "list_of_orders": [{"order": "the ground state's order (spins opposed in none of the Co–Co pairs at 2.35 Å, 2/3 of the Cr–Cr pairs at 2.57 Å, 1/3 of the Co–Cr pairs at 2.63 Å and 2/3 of the Cr–Cr pairs at 3.90 Å)", "energy_meV_per_magnetic_atom": -160}, {"order": "spins opposed in 2/3 of the Co–Co pairs at 2.35 Å, 2/3 of the Cr–Cr pairs at 2.57 Å, 1/3 of the Co–Cr pairs at 2.63 Å and all of the Cr–Cr pairs at 3.90 Å (1.0 to 1.8 μB on Co)", "energy_meV_per_magnetic_atom": -52}, {"order": "spins opposed in 2/3 of the Co–Co pairs at 2.35 Å, 2/3 of the Cr–Cr pairs at 2.57 Å, 1/3 of the Co–Cr pairs at 2.63 Å and none of the Cr–Cr pairs at 3.90 Å (1.4 μB on Co)", "energy_meV_per_magnetic_atom": -42}, {"order": "parallel spins (1.1 μB on Cr)", "energy_meV_per_magnetic_atom": 0}, {"order": "Co opposed to Cr (spins opposed in none of the Co–Co pairs at 2.35 Å, none of the Cr–Cr pairs at 2.57 Å, all of the Co–Cr pairs at 2.63 Å and none of the Cr–Cr pairs at 3.90 Å) (0.7 μB on Cr)", "energy_meV_per_magnetic_atom": 14.7}]}, "ground_state": {"method": "r²SCAN", "program": "dft", "energy_above_hull_meV_per_atom": 152}, "notes_on_the_results": {"notes": ["By their coarse meshes of k-points, the list's energies can be several meV off.", "Spins are parallel out to 2.35 Å, and opposed in 2/3 of the Cr–Cr pairs at 2.57 Å and in 1/3 of the Co–Cr pairs at 2.63 Å. The pairs that N bridges at over 140° are Cr–N–Cr at 3.90 Å (157°), 2/3 opposed.", "This is the lowest state found from 93 collinear starts. The list's distances and energies, per Cr or Co atom, are from rougher runs with fewer k-points, on one structure close to the final one. With the two compared states relaxed and with the full k-points, this state lies 123 meV per Cr or Co atom below parallel spins. The list leaves out further states, from −18.3 up.", "By our own fit to the orders' energies, the couplings compete. So a non-collinear order, which this search leaves out, is likely to be lower.", "In its magnetic order, a distortion strains the crystal by up to 0.3% and shifts atoms by up to 0.04 Å, which is averaged out in the structure that is given. Before that averaging, 2/3 of Cr has 2 N at 1.97 and 2.00 Å and 1/3 has 2 N at 2.00 Å.", "It isn't a half-metal: the minority spin has a gap of 0.09 eV, but the Fermi level lies 0.11 eV below it."]}}